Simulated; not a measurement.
{"formula": "Ca3Ge4", "space_group": "P6_3/m", "property": "point defect", "of": {"defect": "In on Ge's site", "site": ["Ge", "6h", 0.3697, 0.0563, 0.25]}, "method": {"name": "HSE06 supercell at one k-point, with the atoms held where r²SCAN left them after a search in PBEsol, and corrected for its size", "program": "VASP 6.6.1, with our DFT code for the band gap and the permittivities, and pydefect 0.10.1 for the correction"}, "notes": ["Only the nearest neighbours are listed, so longer bonds may be left out."], "caution": "Some of these results are doubtful; see the notes after them.", "structure": {"cell": {"a": 8.711, "c": 15.166}, "sites": [["Ca", "2a", 0, 0, 0.25], ["Ca", "2b", 0, 0, 0], ["Ca", "2c", "1/3", "2/3", 0.25], ["Ca", "12i", 0.0914, 0.4252, 0.5997], ["Ge", "2d", "2/3", "1/3", 0.25], ["Ge", "4f", "1/3", "2/3", 0.0526], ["Ge", "6h", 0.3697, 0.0563, 0.25], ["Ge", "12i", 0.0897, 0.3462, 0.1049]], "relaxed_in": "r²SCAN", "starting_structure": "a calculated one from the Materials Project"}, "values": {"host_band_gap_eV": 0.7, "stable_charges": [0, -1], "transition_levels": [{"charges": "0/-1", "above_valence_band_eV": 0.4, "below_conduction_band_eV": 0.3}]}, "ground_state": {"method": "r²SCAN", "program": "our DFT code", "energy_above_hull_meV_per_atom": 13, "magnetic_order": "none"}, "notes_on_the_results": {"notes": ["Charges from +1 to −1 were calculated, in a supercell of 126 atoms whose images lie 15.1 Å apart. There, at one mean-value k-point, away from Γ, VASP relaxed eleven defect structures with PBEsol, and then, with r²SCAN, the best at each charge that the defect held. A relaxation stops, often at its first step in the second functional, once it is predicted to gain under 4 meV more in the first or 8 meV in the second, and that gain is counted. One that runs out of steps may have up to 50 meV left. The size correction (after Kumagai and Oba) uses a static permittivity of 26 to 30 by axis, from our DFT code's perturbation theory with r²SCAN. That functional gives this crystal a direct gap of only 0.53 eV, so the permittivity is a rough one, from a coarse k-mesh that avoids the points of high symmetry. Of three sites it is on the one that is lowest at a charge of −1, by 0.01 and 0.50 eV in PBEsol. Its other charges were started only there, and on another site its levels may differ. Of the four sites that Ge has, only three were calculated.", "VASP then ran HSE06 on three of the defect's structures and on the perfect cell, with the atoms held. Those are the states that were stable in r²SCAN or might become so, and the hybrid hasn't tested any other charge. The valence-band top is the perfect cell's highest level, moved by r²SCAN's step from its k-point to the true top, and the gap of 0.7 eV is HSE06's by our DFT code.", "A carrier is widely spread in the hybrid. In so small a cell its exchange with itself and the size correction then make its level too deep, so that isn't settled.", "A charge of +1 isn't counted, since its last carriers are probably the band's own, which only so small a cell holds near the defect.", "As the Fermi level rises through the gap, the defect's charge seems to go from +1 to 0, then −1. (+1/0) isn't settled, and came out 0.14 eV above the valence-band top and 0.56 eV below the conduction-band bottom. (0/−1) lies 0.40 eV above the valence-band top and 0.30 eV below the conduction-band bottom.", "Counting from the valence-band top, the study from r²SCAN's energies, in the same gap, has (0/−1) at 0.38 eV.", "At a charge of −1, it has 3 Ge at 2.60 to 2.66 Å and 1 Ca at 3.07 Å, where Ge had 3 Ge at 2.49 Å and 1 Ca at 3.01 Å. At a charge of 0, with one unpaired electron and 33% of the atoms' spin on one In, it has 3 Ge at 2.59 to 2.65 Å and 1 Ca at 3.17 Å, where Ge had 3 Ge at 2.49 Å and 1 Ca at 3.01 Å. At a charge of +1, it has 3 Ge at 2.57 to 2.64 Å, where Ge had 3 Ge at 2.49 Å and 1 Ca at 3.01 Å (of which 1 Ca is now 3.29 Å away).", "At a charge of +1 a carrier has a wide orbital, which in so small a cell gains up to 0.04 eV too much by exchange with itself, so it may be bound that much less.", "The remaining notes are on the crystal's structure and ground state.", "Learned potentials relaxed some other structures of this formula and put them higher, and DFT didn't calculate them, so one may still be lower.", "In r²SCAN, a gap as narrow as this crystal's is often half the real one, or less."], "on_the_method": {"known_error": "Only two deep acceptors' levels were checked, which were 0.06 and 0.13 eV deeper than measured."}}, "run_times": {"this_property": ["Our DFT code, r²SCAN single point (42 atoms, 18 k-points): 36 s on 4 vCPUs (Intel Xeon).", "Our DFT code, HSE06 single point with band energies (42 atoms, 2×2×2 k-mesh, bands at 3 k-points): 6.2 min on 32 vCPUs (Intel Xeon).", "Our DFT code, r²SCAN single point with band energies (42 atoms, 32 k-points, bands at 4 k-points): 17 s on 16 vCPUs (AMD EPYC).", "Our DFT code, r²SCAN DFPT permittivity and Born charges with their ground state (42 atoms, 18 k-points): 22 min on 16 vCPUs (AMD EPYC).", "Our DFT code, r²SCAN DFPT Γ-point phonons with their ground state (42 atoms, 18 k-points): 5.1 h on 16 vCPUs (AMD EPYC).", "pydefect, finite-size charge corrections, 12 runs: 2 to 3 s each on 4 vCPUs, summing to 33 s.", "Its runs, timed or not, include those on the perfect crystal, and the semilocal search for the defect's structures."]}}